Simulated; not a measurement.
{"formula": "V2GeC", "space_group": "P6_3/mmc", "property": "electron–phonon coupling and superconductivity", "method": {"name": "Harmonic phonons and their coupling to the electrons by linear response in r²SCAN, without spin–orbit coupling, and then the isotropic Eliashberg equations, with an assumed μ* of 0.13, the conventional value (arXiv:cond-mat/9604124), which we take at the phonons' root mean square energy", "program": "dft", "known_error": "In our tests on 39 superconductors it gave 0.3 to 5.5 times the measured transition temperature, and typically 1.3 times, on 20 its λ was typically 1.5 times the value inferred from experiment, and a few metals that hardly superconduct, or don't, got transitions of up to 12 K."}, "notes": ["The mesh of phonons stands for a supercell 12 Å wide. The electrons' smearing of 0.4 eV, with which the phonons were calculated, can hide a weak charge-density wave. For the sums over the Fermi surface, the phonons and their coupling were interpolated onto a much denser mesh.", "Spin fluctuations are left out, and if they are strong here they would lower the transition, or remove it.", "In our test, V and two compounds of Ni got three to five times their measured transitions, and other crystals that are rich in V, Cr or Ni may too.", "Our own script gets the gap at 0 K, which is Δ and not 2Δ, from the isotropic transition by Mitrović's fit, the coherence length from that gap, and the penetration depth from λ and the plasma energy, as means over directions for a crystal without defects."], "caution": "Some of these results are doubtful; see the notes after them.", "values": {"electron_phonon_coupling_lambda": 0.49, "lambda_by_the_element_that_moves": {"V": 0.28, "Ge": 0.11, "C": 0.1}, "three_lowest_branches_share_of_lambda_percent": 16, "most_strongly_coupled_share_of_the_zone_that_gives_half_of_lambda_percent": 40, "superconducting_temperature_K": 2.0, "superconducting_temperature_at_other_mu_star_K": {"0.10": 3.5, "0.16": 0.96}, "superconducting_temperature_anisotropic_K": 3.1, "superconducting_temperature_by_mcmillans_formula_K": 2.4, "superconducting_temperature_by_allen_and_dynes_formula_K": 2.4, "superconducting_gap_meV": 0.3, "gap_spread_percent": 81, "london_penetration_depth_nm": 58, "coherence_length_nm": 160, "sommerfeld_coefficient_with_phonon_enhancement_mJ_per_K2_per_mol_of_formula_units": 9.5, "states_of_both_spins_at_fermi_level_per_eV_per_atom": 0.68, "plasma_energy_eV": 4.2, "root_mean_square_fermi_speed_1e6_m_per_s": 0.34, "coupling_weighted_logarithmic_mean_phonon_energy_meV": 32, "coupling_weighted_root_mean_square_phonon_energy_meV": 44, "lambda_times_mean_square_phonon_energy_meV2": 940, "phonon_energy_below_which_half_of_lambda_lies_meV": 32, "highest_phonon_energy_meV": 83}, "measured": ["Measured: Sommerfeld coefficient 4.75 mJ/(K²·mol of atoms) (MAX phase, low-temperature heat capacity)."], "structure": {"cell": {"a": 3.001, "c": 12.031}, "sites": [["V", "4f", "1/3", "2/3", 0.5888], ["Ge", "2c", "1/3", "2/3", 0.25], ["C", "2a", 0, 0, 0]], "relaxed_in": "r²SCAN", "starting_structure": "a calculated one from the Materials Project"}, "ground_state": {"method": "r²SCAN", "program": "dft", "energy_above_hull_meV_per_atom": 0, "magnetic_order": "none"}, "notes_on_the_results": {"notes": ["The density of states is averaged over much less than 0.1 eV, and a mean over that range differs from it.", "The anisotropic transition temperature is from equations that let the gap vary over the Fermi surface, and follow the density of states away from the Fermi level. At a quarter of that temperature, the middle 90% of the states at the Fermi level have gaps of 0.27 to 0.60 meV, a spread of 81% of their mean.", "With an eighth of the points on the mesh for the Fermi surface, λ comes out 4% lower, and the transition 0.4 K lower. The full mesh's density of states is within 3% of the converged one. The phonons' own mesh wasn't refined. At q = (0, 0, 0.5) and q = (0.5, 0, 0.5) in the reciprocal axes of the cell that is given, where a distortion would double the primitive cell, the phonons are merely interpolated, so an instability there could be missed."]}, "run_times": {"this_property": ["r²SCAN single point, 2 runs (8 atoms): 6 s (128 k-points) and 7 s (1,024 k-points) on 4 vCPUs.", "r²SCAN relaxation (8 atoms, 432 k-points, 4 steps): 10 s on 4 vCPUs (Intel Xeon 6975P-C).", "r²SCAN DFPT electron–phonon coupling with its ground state, Boltzmann resistivity and Eliashberg equations (8 atoms, 432 k-points, 16-point q-mesh, 8,192-point fine k- and q-mesh): 11 min on 60 vCPUs (AMD EPYC).", "Together these used 11 vCPU-hours."]}}